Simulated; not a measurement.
{"formula": "Cu3Si", "space_group": "Pm-3m", "property": "surface energy and work function", "of": {"face": "(1 1 1)", "termination": "Cu3Si, with Cu3Si at 2.08 Å beneath it as cut"}, "method": {"name": "r²SCAN on a slab", "program": "dft", "known_error": "In our r²SCAN tests, work functions were 0.2 eV too low on average and up to 0.7 (37 faces of 16 crystals), and five elements' mean surface energies within 21% of measurement; compounds' are untested."}, "notes": ["The surface stress is rough: in our test on one face of a metal, it went from 0.8 to 1.9 N/m with the mesh and the thickness.", "The cut breaks 26.8 Cu–Cu (2.54 Å) and 26.8 Cu–Si (2.54 Å) bonds per nm², for the two new faces together.", "The slab is bare and stoichiometric. A learned potential (PET-OMat) chose its cut and starting positions, from which r²SCAN relaxed it. A reconstruction may have been missed, and no other thickness was tried."], "caution": "The crystal's structure or ground state is in some doubt; see the notes after the results.", "structure": {"cell": {"a": 3.596}, "sites": [["Cu", "3c", 0, 0.5, 0.5], ["Si", "1a", 0, 0, 0]], "relaxed_in": "r²SCAN", "starting_structure": "a calculated one from the Alexandria database", "slab": {"atoms": 28, "thickness_A": 14.5, "surface_cell": {"a": 5.09, "b": 5.09, "gamma": 60.0}}}, "values": {"surface_energy_J_per_m2": 1.2, "work_function_eV": 4.93, "tensile_surface_stress_averaged_over_directions_N_per_m": 3.7, "outer_atoms_move_out_from_slab_middle_A": {"Cu": 0.0, "Si": 0.05}}, "ground_state": {"method": "r²SCAN", "program": "dft", "energy_above_hull_meV_per_atom": 36, "magnetic_order": "none"}, "notes_on_the_results": {"notes": ["The remaining notes are on the crystal's structure and ground state.", "Another structure of this formula, one built by analogy in space group Pmmn, lies 24 meV per atom below the crystal."]}, "run_times": {"this_property": ["The learned potential PET-OMat, first guess at the structure, which DFT may not use (4 atoms): 7 s on 4 vCPUs (AMD EPYC).", "The learned potential PET-OMat, screening and relaxations of candidate slabs, 3 runs (at most 112 atoms): from 26 s (1 face) to 93 s (8 faces) on 16 vCPUs (AMD EPYC), summing to 2.8 min.", "r²SCAN relaxation in a fixed cell, 4 runs (cell with vacuum): from 14 s (28 atoms, 64 k-points, 4 steps) to 3.8 min (48 atoms, 48 k-points, 5 steps) on 16 vCPUs, summing to 5.8 min.", "r²SCAN single point, 3 runs (cell with vacuum): from 39 s (28 atoms, 121 k-points) to 64 s (48 atoms, 88 k-points) on 16 vCPUs, summing to 2.7 min.", "r²SCAN single point, 4 runs: from 22 s (4 atoms, 4,864 k-points) to 84 s (8 atoms, 2,288 k-points) on 4 vCPUs (Intel Xeon), summing to 3.7 min.", "Together these used 3.3 vCPU-hours.", "These runs were for 4 cuts of its faces together."]}}